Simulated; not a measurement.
{"formula": "Rh2Ge3Se3", "space_group": "R-3", "property": "surface energy and band edges", "of": {"face": "(0 1 -1 2)", "termination": "half a plane of Rh4Ge2Se2, with 2 Se at 0.86 Å beneath it as cut"}, "method": {"name": "r²SCAN on a slab, with HSE06 for the band edges that are marked so", "program": "dft", "known_error": "In our tests on ten faces, ionisation energies were on average 0.4 eV off in HSE06 and 0.8 in r²SCAN, and up to 1.1 and 1.7 too low (MgO), and seven faces' affinities 0.3 and 0.4 eV off on average, and up to 0.9 and 1.2; the surface energy is untested."}, "notes": ["The band edges are the crystal's own, and leave out the face's states in the gap.", "The cut leaves half of one plane on each side, and a face that ends in a whole plane can have very different values.", "The cut breaks 7.7 Ge–Se (2.52 to 2.69 Å), 3.8 Rh–Ge (2.40 to 2.41 Å) and 3.8 Rh–Se (2.50 Å) bonds per nm², for the two new faces together.", "The slab is bare and stoichiometric. A learned potential (PET-OMat) chose its cut and starting positions, from which r²SCAN relaxed it, with its middle held. A reconstruction may have been missed."], "caution": "Some of these results are doubtful; see the notes after them.", "values": {"surface_energy_J_per_m2": 1.09, "ionisation_energy_eV": 4.62, "electron_affinity_eV": 3.97, "ionisation_energy_hse06_eV": 4.7, "electron_affinity_hse06_eV": 3.72, "gap_at_face_eV": 0.19, "empty_surface_states_below_conduction_bottom_eV": 0.45, "tensile_surface_stress_averaged_over_directions_N_per_m": 0.1, "outer_atoms_move_out_from_slab_middle_A": {"Ge": -1.0, "Rh": {"least": -1.47, "greatest": -0.3}, "Se": -0.12}}, "structure": {"cell": {"a": 12.125, "c": 14.93}, "sites": [["Rh", "6c", 0, 0, 0.2469], ["Rh", "18f", 0.0011, 0.4973, 0.2491], ["Ge", "18f", 0.0106, 0.174, 0.8391], ["Ge", "18f", 0.0587, 0.6036, 0.106], ["Se", "18f", 0.0242, 0.1866, 0.3338], ["Se", "18f", 0.0509, 0.597, 0.5966]], "relaxed_in": "r²SCAN", "starting_structure": "a calculated one from the Materials Project", "slab": {"atoms": 96, "thickness_A": 18.3, "surface_cell": {"a": 8.59, "b": 12.13, "gamma": 90.0}}}, "ground_state": {"method": "r²SCAN", "program": "dft", "energy_above_hull_meV_per_atom": 0, "magnetic_order": "none"}, "notes_on_the_results": {"notes": ["Relaxing forms new Rh–Ge bonds of 2.40 Å in place of severed ones.", "It moves Rh atoms by up to 1.6 Å, so the values are of a face that has rearranged, and may no longer end as it was cut.", "The band edges in HSE06 rest on its gap for the crystal, of 0.97 eV. In our tests on eight semiconductors of Ru or Ir, HSE06's gaps were 0.3 eV wider than measured on average, and r²SCAN's were the nearer in six.", "Another cut of this face gives 1.11 J/m², as the mean of its two sides.", "The remaining notes are on the crystal's structure and ground state.", "At its size, the gap in r²SCAN is typically 20 to 40% too narrow, by our tests, and can be under half the real one."]}, "run_times": {"this_property": ["The learned potential PET-OMat, first guess at the structure, which DFT may not use (32 atoms): 7 s on 4 vCPUs (AMD EPYC).", "The learned potential PET-OMat, screening and relaxations of candidate slabs, 3 runs (at most 128 atoms): from 2.3 min (1 face) to 10 min (14 faces) on 16 vCPUs, summing to 16 min.", "r²SCAN single point, 37 runs: from 35 s (64 atoms, 4 k-points, cell with vacuum) to 17 min (96 atoms, 35 k-points, cell with vacuum) on 16 vCPUs (Intel Xeon), summing to 3.4 h.", "r²SCAN single point, 2 runs (32 atoms): 42 s (4×4×4 k-mesh) and 7.7 min (392 k-points) on 4 vCPUs (Intel Xeon).", "r²SCAN relaxation in a fixed cell, 18 runs (cell with vacuum): from 1.8 min (64 atoms, 6 k-points, 9 steps) to 14 min (96 atoms, 15 k-points, 6 steps) on 16 vCPUs, summing to 97 min.", "HSE06 single point with band energies (32 atoms, 32 k-points, bands at 1 k-point): 96 s on 32 vCPUs (Intel Xeon).", "HSE06 single point (32 atoms, 32 k-points): 3.3 min on 32 vCPUs (AMD EPYC).", "r²SCAN single point with band energies, 5 runs: from 14 s (32 atoms, 32 k-points, bands at 1 k-point) to 12 min (96 atoms, 12 k-points, bands at 17 k-points, cell with vacuum) on 16 vCPUs (Intel Xeon), summing to 35 min.", "HSE06 single point, 7 runs (64 atoms, cell with vacuum): from 6.0 min (4 k-points) to 24 min (9 k-points) on 16 vCPUs (Intel Xeon), summing to 98 min.", "Together these used 124 vCPU-hours.", "These runs were for 9 cuts of its faces together."]}}